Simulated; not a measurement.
{"material": "GaN with Sr on 8.33% of the cation sites and Sn on 8.33% of the cation sites, stress-free", "wanted": "its permittivity, stiffness and piezoelectric constants", "series": ["GaN with 4 X on cation sites and 4 Sn on cation sites, in a cell of 48 formula units, stress-free: the element X changes", "GaN with 4 Sr on cation sites and 4 X on cation sites, in a cell of 48 formula units, stress-free: the element X changes", "GaN with n Sr on cation sites and n Sn on cation sites, in a cell of 48 formula units, stress-free: the number n changes"], "method": "Plane-wave PAW DFT in our DFT code, at 0 K, in a neutral periodic cell of 48 formula units, Ga40Sr4Sn4N48, with a smooth cutoff centred at 570 eV (510 in HSE06). Structures were searched with the learned potential PET-MAD, and relaxed on the forces of r²SCAN+rVV10. The cations are in one fixed quasi-random arrangement. The cell's a and c are relaxed, and it keeps its hexagonal shape. Values in r²SCAN, PBEsol, LDA and HSE06 are each relaxed again in that functional, on its own lattice. Gaps are between the last filled and the first empty level on four k-points that include Γ, after a search for lower electronic states. Optical permittivities and Born charges are by perturbation theory, on k-points that our DFT code refines. The ions' harmonic response, the stiffness and the Berry phases are by finite differences on a shifted 2×2×2 k-mesh, and in HSE06 on those four points.", "definitions": "Permittivities are relative and at fixed strain, stiffnesses are at fixed field, and piezoelectric constants are the proper ones. All are those of one domain, with no part from moving walls, hopping defects or a change of phase. Axis 3 is c, from a cation to the anion that it bonds along c, and the tensors are averaged about it. d33f = e33/C33 and e31f = e31 − e33·C13/C33 are a clamped film's, kt² = e33²/(e33² + ε₀·ε33·C33), and the sound speed is the longitudinal one at open circuit. The effective polar frequency is that at which one vibration with all the Born charges' strength would give the ions' part of the permittivity. The shifts are means along axis 3, for a field or a strain along it, and linearity is tested only there. Coordinations are Hoppe's effective ones.", "known_errors": ["Mean errors of r²SCAN+rVV10 against measurements at room temperature, with marks that were set beforehand: undoped wurtzites' stiffness, 5% on 15 values (mark 10%); undoped wurtzites' piezoelectric constants, 17% on 6 values (mark 20%); undoped wurtzites' static permittivity, 8% on 5 values (mark 15%); d33 in wurtzite alloys other than AlScN, 57% on 4 values (mark 30%), which misses; their gain in d33, 37% on 6 changes with doping (mark 50%); wurtzites' optical permittivity, 12% on 11 values (mark 10%) and 37% on 5 changes with doping (mark 50%), which misses.", "For GaN alone, the sizes were off by these amounts: static permittivity +0 to +1% (2 values); stiffness −2 to +5% (5 values); optical permittivity +1% (1 value).", "Most alloys' measured values are films' or resonators', and laboratories differ by up to about half, so that error may not all be the method's. Strained films, GaN's piezoelectric constants and hosts other than AlN, GaN and ZnO weren't checked against measurements.", "Against denser k-meshes, in three alloys, the semilocal permittivities, stiffnesses and e33 moved by 0.2% at most, and the shears' e by under 2%.", "In 8 polar cells VASP, along our DFT code's patterns of shifts, differed on average by 12.6% in the ions' part of ε33, 1.2% in e33 and 0.3% in C33.", "In 12 nitride alloys, the standard deviation between two or three quasi-random arrangements was 0 to 8% in e33, 1 to 12% in d33f and 0 to 5% in ε33."], "phases": {"wurtzite": {"static_permittivity_33": {"r²SCAN+rVV10": 11.94, "r²SCAN": 12.06, "PBEsol": 12.81, "LDA": 12.26, "HSE06": 11.56}, "static_permittivity_11": {"r²SCAN+rVV10": 10.68, "r²SCAN": 10.76, "PBEsol": 11.44, "LDA": 10.98, "HSE06": 10.23}, "optical_permittivity_33": {"r²SCAN+rVV10": 6.02, "r²SCAN": 6.0, "PBEsol": 6.68, "LDA": 6.43, "HSE06": 5.53}, "optical_permittivity_11": {"r²SCAN+rVV10": 5.85, "r²SCAN": 5.84, "PBEsol": 6.48, "LDA": 6.25, "HSE06": 5.39}, "e33_C_per_m2": {"r²SCAN+rVV10": 0.79, "r²SCAN": 0.72, "PBEsol": 0.76, "LDA": 0.83, "HSE06": 0.76}, "e31_C_per_m2": {"r²SCAN+rVV10": -0.42, "r²SCAN": -0.38, "PBEsol": -0.41, "LDA": -0.45, "HSE06": -0.39}, "e15_C_per_m2": {"r²SCAN+rVV10": -0.36, "r²SCAN": -0.33, "PBEsol": -0.34, "LDA": -0.38, "HSE06": -0.33}, "d33_pm_per_V": {"r²SCAN+rVV10": 3.7, "r²SCAN": 3.4, "PBEsol": 3.8, "LDA": 3.9, "HSE06": 3.5}, "d31_pm_per_V": {"r²SCAN+rVV10": -1.9, "r²SCAN": -1.7, "PBEsol": -2.0, "LDA": -2.0, "HSE06": -1.8}, "d15_pm_per_V": {"r²SCAN+rVV10": -4.6, "r²SCAN": -4.2, "PBEsol": -4.7, "LDA": -4.9, "HSE06": -4.1}, "d33f_pm_per_V": {"r²SCAN+rVV10": 2.5, "r²SCAN": 2.32, "PBEsol": 2.55, "LDA": 2.6, "HSE06": 2.41}, "e31f_C_per_m2": {"r²SCAN+rVV10": -0.67, "r²SCAN": -0.61, "PBEsol": -0.65, "LDA": -0.71, "HSE06": -0.63}, "thickness_coupling_kt2_percent": {"r²SCAN+rVV10": 1.8, "r²SCAN": 1.5, "PBEsol": 1.7, "LDA": 1.9, "HSE06": 1.7}, "C33_GPa": {"r²SCAN+rVV10": 315, "r²SCAN": 310, "PBEsol": 297, "LDA": 318, "HSE06": 315}, "C11_GPa": {"r²SCAN+rVV10": 294, "r²SCAN": 291, "PBEsol": 278, "LDA": 296, "HSE06": 298}, "C12_GPa": {"r²SCAN+rVV10": 124, "r²SCAN": 119, "PBEsol": 116, "LDA": 126, "HSE06": 120}, "C13_GPa": {"r²SCAN+rVV10": 100, "r²SCAN": 97, "PBEsol": 95, "LDA": 103, "HSE06": 98}, "C44_GPa": {"r²SCAN+rVV10": 78, "r²SCAN": 79, "PBEsol": 74, "LDA": 77, "HSE06": 81}, "sound_speed_along_c_km_per_s": {"r²SCAN+rVV10": 7.27, "r²SCAN": 7.24, "PBEsol": 7.07, "LDA": 7.23, "HSE06": 7.29}, "gap_eV": {"r²SCAN+rVV10": 1.25, "r²SCAN": 1.24, "PBEsol": 0.84, "LDA": 1.0, "HSE06": 2.13}, "lattice_constants_A": {"r²SCAN+rVV10": [3.268, 5.29], "r²SCAN": [3.276, 5.303], "PBEsol": [3.273, 5.298], "LDA": [3.242, 5.251], "HSE06": [3.275, 5.293]}, "what_explains_them_in_r²SCAN+rVV10": {"c_over_a": 1.619, "mean_u": 0.3789, "least_and_most_buckling_of_a_column_A": [0.31, 0.76], "volume_per_cation_site_A3": 24.46, "density_g_per_cm3": 6.062, "by_element": {"Ga": {"coordination": 3.9, "bond_A": 1.956, "bader_charge_e": 1.64, "born_charge_11_33_e": [2.67, 2.78], "shift_against_N_pm_per_MV_per_cm": 0.27, "shift_against_N_pm_per_percent_of_strain": 0.67}, "Sr": {"coordination": 4.0, "bond_A": 2.383, "bader_charge_e": 1.45, "born_charge_11_33_e": [2.29, 2.43], "shift_against_N_pm_per_MV_per_cm": 0.28, "shift_against_N_pm_per_percent_of_strain": 2.58}, "Sn": {"coordination": 4.1, "bond_A": 2.076, "bader_charge_e": 2.04, "born_charge_11_33_e": [3.29, 3.59], "shift_against_N_pm_per_MV_per_cm": 0.34, "shift_against_N_pm_per_percent_of_strain": 1.15}, "N": {"coordination": 3.7, "bond_A": 1.969, "bader_charge_e": -1.66, "born_charge_11_33_e": [-2.69, -2.82]}}, "largest_shear_stress_that_the_held_shape_leaves_GPa": 0.6, "effective_polar_frequency_11_33_per_cm": [508, 480], "ions'_part_of_the_permittivity_33": {"linear": 5.93, "between fields of ±1 MV/cm": 5.93}, "with_the_ions_clamped": {"e33_C_per_m2": -0.8, "C33_GPa": 400}, "ions'_part_of_e33_C_per_m2": {"linear": 1.58, "between strains of ±0.5%": 1.58}}}}, "changes": {"from": "GaN, stress-free", "the wurtzite phase's static permittivity along c": {"r²SCAN+rVV10": 1.4, "r²SCAN": 1.43, "PBEsol": 1.62, "LDA": 1.56, "HSE06": 1.28, "methods_agree_on_the_sign": "yes"}, "the wurtzite phase's e33, in C/m²": {"r²SCAN+rVV10": 0.0, "r²SCAN": -0.01, "PBEsol": 0.01, "LDA": 0.02, "HSE06": -0.01, "methods_agree_on_the_sign": "too close to tell"}, "the wurtzite phase's d33 with its plane clamped, in pm/V": {"r²SCAN+rVV10": 0.54, "r²SCAN": 0.5, "PBEsol": 0.59, "LDA": 0.62, "HSE06": 0.49, "methods_agree_on_the_sign": "yes"}, "the wurtzite phase's thickness coupling kt², in %": {"r²SCAN+rVV10": 0.2, "r²SCAN": 0.1, "PBEsol": 0.2, "LDA": 0.2, "HSE06": 0.1, "methods_agree_on_the_sign": "too close to tell"}, "the wurtzite phase's C33, in GPa": {"r²SCAN+rVV10": -89, "r²SCAN": -89, "PBEsol": -85, "LDA": -91, "HSE06": -86, "methods_agree_on_the_sign": "yes"}}, "r²SCAN+rVV10_structure_of_the_wurtzite_phase": {"cell_A": [[9.804, 0.0, 0.0], [0.0, 11.32, 0.0], [0.0, 0.0, 10.581]], "fractional_positions": {"Ga": "0.9994 0.9989 0.9982; 0.1628 0.2466 0.9952; 0.0004 0.1632 0.2472; 0.1612 0.4067 0.2518; 0.9975 0.9993 0.5002; 0.1617 0.2529 0.4989; 0.9962 0.1663 0.7469; 0.1629 0.4092 0.7471; 0.0055 0.5009 0.9938; 0.1555 0.7549 0.0081; 0.9988 0.6693 0.2562; 0.1591 0.9234 0.2502; 0.9955 0.5022 0.5077; 0.1539 0.7560 0.4995; 0.9988 0.6673 0.7469; 0.1558 0.9175 0.7545; 0.3288 0.9944 0.9952; 0.4991 0.2561 0.0047; 0.3304 0.1719 0.2417; 0.5018 0.4065 0.2498; 0.5007 0.2472 0.4915; 0.3298 0.1558 0.7535; 0.3261 0.4913 0.0167; 0.5025 0.7476 0.0043; 0.5062 0.9262 0.2561; 0.5096 0.7535 0.5029; 0.4984 0.9137 0.7496; 0.8309 0.2564 0.9873; 0.6685 0.1614 0.2555; 0.6725 0.9965 0.5037; 0.8352 0.2461 0.5021; 0.6655 0.1639 0.7374; 0.8391 0.4197 0.7498; 0.6662 0.5021 0.9981; 0.8417 0.7483 0.9924; 0.8366 0.9224 0.2571; 0.6767 0.5020 0.5066; 0.8383 0.7530 0.5068; 0.6763 0.6723 0.7466; 0.8424 0.9138 0.7470", "Sr": "0.3343 0.0130 0.4998; 0.5116 0.3958 0.7551; 0.3302 0.6748 0.7755; 0.6647 0.0082 0.9845", "Sn": "0.3278 0.6695 0.2309; 0.3292 0.4968 0.4926; 0.8395 0.4123 0.2485; 0.6742 0.6729 0.2541", "N": "0.9963 0.0031 0.1850; 0.1595 0.2486 0.1808; 0.9991 0.1663 0.4348; 0.1471 0.4166 0.4345; 0.9982 0.0058 0.6856; 0.1633 0.2436 0.6873; 0.9950 0.1663 0.9348; 0.1670 0.4131 0.9382; 0.0084 0.5051 0.1841; 0.1493 0.7589 0.1927; 0.9940 0.6617 0.4390; 0.1394 0.9079 0.4266; 0.0026 0.4990 0.6916; 0.1392 0.7638 0.6783; 0.0058 0.6624 0.9361; 0.1615 0.9153 0.9449; 0.3330 0.0009 0.1917; 0.5063 0.2442 0.1897; 0.3283 0.2113 0.4157; 0.5165 0.4186 0.4383; 0.3251 0.9910 0.7213; 0.4918 0.2039 0.6635; 0.3342 0.1678 0.9432; 0.4950 0.4245 0.9784; 0.3297 0.4849 0.2080; 0.5076 0.7612 0.1900; 0.3330 0.6761 0.4361; 0.5273 0.9050 0.4328; 0.3132 0.4879 0.6785; 0.5261 0.7584 0.6795; 0.3264 0.6617 0.0113; 0.4708 0.8936 0.9303; 0.6728 0.0006 0.2085; 0.8327 0.2427 0.1803; 0.6714 0.1661 0.4398; 0.8360 0.4134 0.4434; 0.6735 0.9962 0.6958; 0.8333 0.2536 0.6857; 0.6603 0.2107 0.9141; 0.8371 0.4241 0.9407; 0.6650 0.4996 0.1889; 0.8435 0.7556 0.1843; 0.6748 0.6644 0.4456; 0.8360 0.9152 0.4432; 0.6957 0.5147 0.6832; 0.8388 0.7513 0.6890; 0.6687 0.6670 0.9410; 0.8617 0.9014 0.9268"}}, "run_times": ["one phase's search with PET-MAD, and its r²SCAN+rVV10 relaxations in our DFT code, 2 runs (96 atoms): 168 to 378 s each on 8 vCPUs (Intel Xeon).", "r²SCAN+rVV10 relaxations and responses to fields and strains, for 1 phase, in our DFT code (96 atoms): 137 s on one H100.", "the phases relaxed again in r²SCAN, in our DFT code, with steps from PET-MAD (96 atoms): 60 s on 8 vCPUs (Intel Xeon).", "r²SCAN relaxations and responses to fields and strains, for 1 phase, in our DFT code (96 atoms): 5,450 s on 16 vCPUs (Intel Xeon).", "the phases relaxed again in PBEsol, in our DFT code, with steps from PET-MAD (96 atoms): 70 s on 8 vCPUs (Intel Xeon).", "PBEsol relaxations and responses to fields and strains, for 1 phase, in our DFT code (96 atoms): 3,035 s on 16 vCPUs (AMD EPYC).", "the phases relaxed again in LDA, in our DFT code, with steps from PET-MAD (96 atoms): 72 s on 8 vCPUs (Intel Xeon).", "LDA relaxations and responses to fields and strains, for 1 phase, in our DFT code (96 atoms): 4,140 s on 16 vCPUs (Intel Xeon).", "HSE06 relaxations and responses to fields and strains, for 1 phase, in our DFT code (96 atoms): 17,121 s on 16 vCPUs (Intel Xeon)."]}